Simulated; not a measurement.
{"formula": "Y8AsP3Te3", "space_group": "R-3m", "property": "relaxed structure and formation energy", "method": {"name": "r²SCAN+rVV10", "program": "dft"}, "notes": ["A learned potential took the relaxation's first steps, and DFT finished it. No distortion of lower symmetry was looked for, except any that an order of spins or orbitals brings, so the crystal may be unstable against one.", "The values with spin–orbit coupling rest on a further run, with no atom moved. All the others leave it out.", "The hull is built from a list of measured and predicted phases of these elements, in the same method. Most of those were relaxed by a learned potential and then loosely by DFT, which in a few left the potential's cell as it was.", "In our tests the cohesive energies of 22 transition metals missed by 0.4 eV per atom on average, and a compound carries its elements' errors in proportion.", "The states at the Fermi level are averaged over about 0.1 eV.", "A label such as Y1 counts that element's sites, in the structure's order.", "Our list of phases has no other structure of this formula, so none was compared."], "values": {"formation_energy_eV_per_atom": -1.663, "energy_above_hull_meV_per_atom": 55, "cohesive_energy_eV_per_atom": 5.39, "band_gap_eV": 0.0, "states_at_fermi_level_per_eV_per_atom": 0.44, "unenhanced_sommerfeld_coefficient_mJ_per_K2_per_mol_of_atoms": 1.04, "density_g_per_cm3": 5.22, "volume_Å3_per_atom": 26.78, "magnetic_order": "none", "formation_energy_with_spin_orbit_eV_per_atom": -1.66, "band_gap_with_spin_orbit_eV": 0.0, "states_at_fermi_level_with_spin_orbit_per_eV_per_atom": 0.44, "dimensions_of_bonding": 3, "is_polar": false, "nearest_neighbours_Å": {"Y–P": 2.77, "Y–As": 2.87, "Y–Te": 3.09}, "neighbours": {"Y1": "3 P at 2.77 Å and 3 Te at 3.11 Å [YP₃Te₃ octahedron, angles 82 to 95°]", "Y2": "2 P at 2.78 Å, 1 As at 2.87 Å and 2 Te at 3.09 Å [YP₂AsTe₂ square pyramid]", "As": "6 Y at 2.87 Å", "P": "6 Y (2 at 2.77 and 4 at 2.78 Å)", "Te": "6 Y (4 at 3.09 and 2 at 3.11 Å)"}, "shortest_distances_of_other_pairs_Å": {"Y–Y": 3.76}, "lowest_mixture_of_other_formulas": [{"formula": "Y2PTe", "space_group": "P6_3/mmc", "share_of_atoms": 0.622, "formation_energy_eV_per_atom": -1.838, "structure_is_by_analogy": true}, {"formula": "Y4As3Te", "space_group": "P6_3/mmc", "share_of_atoms": 0.178, "formation_energy_eV_per_atom": -1.823, "structure_is_by_analogy": true}, {"formula": "Y3P2Te", "space_group": "P6_3/mmc", "share_of_atoms": 0.133, "formation_energy_eV_per_atom": -1.874, "structure_is_by_analogy": true}, {"formula": "Y", "share_of_atoms": 0.067}], "energy_above_that_mixture_meV_per_atom": 55}, "structure": {"cell": {"a": 8.174, "c": 20.828}, "sites": [["Y", "6c", 0, 0, 0.2637], ["Y", "18h", 0.1618, 0.8382, 0.5935], ["As", "3a", 0, 0, 0], ["P", "9e", 0.5, 0, 0], ["Te", "9d", 0.5, 0, 0.5]], "relaxed_in": "r²SCAN+rVV10", "before_relaxation": {"source": "a calculated one from the Alexandria database", "space_group": "R-3m", "cell": {"a": 8.204, "c": 20.966}, "sites": [["Y", "6c", 0, 0, 0.2639], ["Y", "18h", 0.1619, 0.8381, 0.5939], ["As", "3a", 0, 0, 0], ["P", "9e", 0.5, 0, 0], ["Te", "9d", 0.5, 0, 0.5]]}}, "notes_on_the_results": {"notes": ["Through its 3 P and 3 Te, Y1 shares edges with 12 Y, and corners with 6 Y (Y–P/Te–Y 180°). Through its 1 As, 2 P and 2 Te, Y2 shares edges with 8 Y, and corners with 9 Y (Y–P/Te/As–Y 91 to 180°).", "The formation energy is relative to hcp Y (ferromagnetic in r²SCAN+rVV10, unlike the real metal; the moments lower that metal by about 40 meV per Y atom), grey As, black P (measured enthalpies usually start from red P or else from white P, which lies higher) and trigonal Te.", "No lower state came from starting with parallel spins. The first, coarse run had moments, which died in the relaxation."], "on_the_method": {"known_error": "On compounds with a large volume per atom in our tests, it missed measured formation enthalpies by 0.06 eV per atom and volumes by 1.7% on average. Its competing phases and elements may have used any of our builds. Put on one zero, their energies agreed within 0.13 meV per atom in nine of ten, but about one magnetic run in fifty ended in another state."}}, "run_times": {"relaxation_and_ground_state": ["The learned potential PET-MAD, first guess at the structure, which DFT may not use (15 atoms): 24 s on 4 vCPUs (AMD EPYC).", "r²SCAN+rVV10 single point, 2 runs (15 atoms): 9 s (108 k-points, light settings) and 39 s (3×3×3 k-mesh, spin-polarised) on 4 vCPUs.", "r²SCAN+rVV10 single point, 3 runs (15 atoms): from 9 s (6×6×6 k-mesh) to 24 s (108 k-points, spin-polarised, light settings) on 16 vCPUs (Intel Xeon), summing to 52 s.", "r²SCAN+rVV10 relaxation, 2 runs (15 atoms, 98 k-points, spin-polarised, 5 steps): 28 to 44 s each on 16 vCPUs (Intel Xeon).", "r²SCAN+rVV10 single point with band energies (15 atoms, 5×5×5 k-mesh, bands at 65 k-points): 21 s on 16 vCPUs (Intel Xeon).", "r²SCAN+rVV10 single point with density of states (15 atoms, 4×4×4 k-mesh, 8×8×8 k-mesh for the density of states): 22 s on 16 vCPUs (Intel Xeon).", "r²SCAN+rVV10+SOC single point with density of states (15 atoms, 4×4×4 k-mesh, 8×8×8 k-mesh for the density of states): 55 s on 16 vCPUs (Intel Xeon).", "Together these used 64 vCPU-minutes."]}}